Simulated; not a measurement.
{"defect": "F in place of N", "place": "in the electrode's outer plane at interface 1", "stack": "monoclinic HfO₂(010) between TiN(001) electrodes with 7.5 more O per nm²", "series": ["The electrode's outermost N site at interface 1, in a stack of monoclinic HfO₂(010) between TiN(001) electrodes with 7.5 more O per nm², by what takes it", "F in place of N, in a stack of monoclinic HfO₂(010) between TiN(001) electrodes with 7.5 more O per nm², by its depth"], "model": "The clean cell has 304 atoms and an area of 107 Å², with sides of 10.6 and 10.7 Å. It repeats the electrode and the oxide with no vacuum, so it's a shorted capacitor with two interfaces, whose outer planes of metal are 21.9 Å apart. The electrode is 5 atomic planes of rock-salt TiN(001). It's strained by +2.5% and −3.0% in the plane, to fit the oxide, which has r²SCAN's lattice. The oxide has 8 O atoms beyond its formula for each interface. From interface 1 to 2, its planes of 8 cations have 16, 16, 16, 16, 16, 16, 16 and 16 O atoms before, between and after them. The learned potential PET-MAD annealed its faces from 2200 K, with springs that kept the electrode whole and the layers from mixing. r²SCAN took the lowest of 3 such stacks, tried 14 local disturbances on it (none of the last round lowered it by over 0.06 eV), and relaxed its atoms and period. It is one model, and a real interface has many structures.", "method": "Plane-wave PAW DFT, with waves that fade out about a cutoff of 510 eV and end at 561, a shifted 2×2×1 k-mesh and 0.2 eV of Gaussian smearing, extrapolated to none. The meta-GGA r²SCAN relaxed all the atoms. The screened hybrid HSE06, the meta-GGA LAK and the GGA PBEsol are single points on its structures. Each functional's last run had a search for lower electronic states, and a free spin unless a note says otherwise. A hybrid gives the oxide the widest gap of these, and is the least suited to the metal. The learned potential PET-MAD relaxed 15 starts at this site. r²SCAN relaxed 3 of the resulting forms. Before r²SCAN's lowest form was chosen, another learned potential relaxed 64 distortions of the best so far, and r²SCAN relaxed 1 of the new forms that it gave. The lattice is the clean stack's. Every formation energy includes r²SCAN's step to a 4×4×1 mesh, which is −0.08 eV. The oxide's band edges are its bulk's in the same functional, lined up by the potential at its inner atoms. The cell is neutral, so any charge on the defect comes from the electrodes, whose Fermi level sets it. Every value is for this cell's 9.4 × 10¹³ defects per cm², with no correction to a lone defect. Inside the oxide that density favours smaller charges, lowers a positive defect's levels and raises a negative one's. No value has vibrations or temperature.", "known_errors": "Against 10 measured barriers for electrons, in stacks with stoichiometric interfaces, HSE06 was 1.34 eV off on average (42% of their size), mostly too low. That failed our check, as it did no better between like cases than predicting no change. Against 8 measured barriers for electrons, in stacks with oxidised interfaces, HSE06 was 0.80 eV off on average (25% of their size), mostly too low. That failed our check, as it did no better between like cases than predicting no change. A defect's shift of the barrier had the measured sign in 9 of 9 cases in HSE06, as a median over sites, though 7 of those medians were under 0.1 eV. No formation energy or size of a shift was checked. Where this model's barriers differ from a real gate's, a defect inside the oxide can take another charge there, and its energy differs by about its charge times that. In r²SCAN, doubling the cell's area (at one k-point) lowered the formation energies of charged defects inside the oxide by 0.07 to 0.21 eV in HfO₂ (four cases, averaging 3.5% of their mean size) and by 0.4 to 0.5 eV in SiO₂ (three, 23%). It moved two in amorphous Al₂O₃ by −0.1 and +0.7 eV, the second of which had rebuilt the small cell's glass, and two at an interface by up to 0.06 eV. A harder search, from other random starts, agreed within 0.02 eV in 22 of 23 sampled cases, and lowered one O vacancy in a glass by 1.4 eV (23%). Both used only PET-MAD. Further starts from another learned potential lowered 5 of 50 cases by over 0.1 eV, by a median of 0.4 eV (19%) and up to 4.8, and the method says whether this case had those. No search annealed, so a lower form can still be missed, above all in a glass.", "notes": ["In r²SCAN the bonding also changed over 5 Å from the defect (O127–Hf131 and Ti120–O127), which is particular to this model, and the bands' shifts include that dipole. Atoms there moved by up to 1.3 Å, so in another cell the energy could differ by half an eV or more."], "conventions": "A formation energy exchanges atoms with F₂ molecules and N₂ molecules. Edges and peaks count from the Fermi level, and the near atoms' places from the defect, with z rising through the oxide from interface 1 to 2. The barrier runs from the Fermi level to the oxide's conduction edge. The bands' shift fades towards a far electrode because the two are shorted. The barrier's shift follows that of the bands back to the nearer interface, and a positive one raises the electrode's effective work function.", "the_site_in_the_clean_stack_in_r²SCAN": [{"atom": "N106", "bonds_angstrom": ["Ti 2.04", "Ti 2.08", "Ti 2.13", "Ti 2.20", "Ti 2.41"], "bader_charge": -1.6}], "formation_energy_eV": {"HSE06": -3.94, "LAK": -3.65, "r²SCAN": -3.77, "PBEsol": -3.72}, "electron_barrier_of_the_clean_interface_eV": {"HSE06": 2.23, "LAK": 2.04, "r²SCAN": 1.93, "PBEsol": 1.67}, "shift_of_that_barrier_eV": {"HSE06": 0.06, "LAK": 0.07, "r²SCAN": 0.06, "PBEsol": 0.05}, "agreement_of_the_functionals": {"formation_energy": "the same sign in all, with a spread of 0.29 eV, or 8% of its mean size", "shift_of_the_barrier": "the same sign in all, with a spread of 0.02 eV"}, "relaxed_structure": {"r²SCAN": {"bonds_angstrom": {"F305": {"Ti91": 2.1, "Ti105": 2.17, "Ti118": 2.37}}, "new_bonds_between_host_atoms_angstrom": {"N99–Ti103": 2.28, "Ti110–O127": 1.78, "Ti110–O289": 2.0, "Ti111–O121": 2.06, "O127–Hf131": 2.21}, "broken_bonds_angstrom": {"N78–Ti110": 3.82, "N99–Ti110": 3.27, "N107–Ti111": 2.89, "Ti119–O127": 3.36, "Ti120–O127": 3.18, "Hf134–O144": 3.09}, "largest_move_of_a_host_atom_angstrom": {"within 5 Å": 1.35, "beyond": 1.33}, "near_atoms_angstrom": {"F305": [0.0, 0.0, 0.0], "Ti91": [-0.13, 0.24, -2.08], "Ti105": [2.14, -0.24, 0.29], "Ti118": [-0.32, -2.18, 0.86], "O126": [-0.52, -0.9, 2.3], "N75": [1.96, -0.19, -1.95], "N102": [1.64, -2.24, 0.01], "N88": [-0.43, -1.86, -2.04], "N107": [-2.46, -1.6, 0.14], "Ti111": [-2.54, 1.2, 0.86], "O294": [-0.86, 1.81, 2.15], "N79": [-2.15, 0.63, -1.96], "N98": [2.37, 1.83, 0.07], "O123": [2.03, -0.41, 2.21], "N78": [0.19, 2.33, -2.02], "Ti92": [-2.45, -1.45, -1.76], "Ti87": [1.63, -2.27, -2.0]}}}, "other_minima_without_the_electronic_search": {"r²SCAN": [{"eV_higher": 0.68, "bonded_to": "four Ti"}]}, "electrons": {"HSE06": {"oxide_edges_nearest_the_defect_in_the_clean_stack_eV": {"valence": -3.45, "conduction": 2.23}, "bader_charges": {"F305": -0.84, "Ti91": 1.97, "Ti105": 2.17, "Ti118": 2.24}, "their_changes_from_the_clean_stack": {"Ti91": -0.04, "Ti105": 0.07, "Ti118": 0.02}, "spin_on_the_near_atoms_muB": 0.01, "shift_of_the_oxide's_bands_eV_by_distance_from_that_interface": {"5 Å": -0.01, "8 Å": 0.03, "11 Å": 0.02, "14 Å": 0.02, "17 Å": 0.01}}, "LAK": {"oxide_edges_nearest_the_defect_in_the_clean_stack_eV": {"valence": -2.76, "conduction": 2.04}, "bader_charges": {"F305": -0.83, "Ti91": 1.99, "Ti105": 2.16, "Ti118": 2.22}, "their_changes_from_the_clean_stack": {"Ti91": -0.04, "Ti105": 0.05, "Ti118": 0.02}, "spin_on_the_near_atoms_muB": 0.0, "shift_of_the_oxide's_bands_eV_by_distance_from_that_interface": {"5 Å": -0.01, "8 Å": 0.03, "11 Å": 0.03, "14 Å": 0.02, "17 Å": 0.01}}, "r²SCAN": {"oxide_edges_nearest_the_defect_in_the_clean_stack_eV": {"valence": -2.65, "conduction": 1.93}, "bader_charges": {"F305": -0.82, "Ti91": 1.92, "Ti105": 2.1, "Ti118": 2.17}, "their_changes_from_the_clean_stack": {"Ti91": -0.03, "Ti105": 0.05, "Ti118": 0.02}, "spin_on_the_near_atoms_muB": 0.0, "shift_of_the_oxide's_bands_eV_by_distance_from_that_interface": {"5 Å": -0.01, "8 Å": 0.03, "11 Å": 0.03, "14 Å": 0.02, "17 Å": 0.01}}, "PBEsol": {"oxide_edges_nearest_the_defect_in_the_clean_stack_eV": {"valence": -2.3, "conduction": 1.67}, "bader_charges": {"F305": -0.8, "Ti91": 1.82, "Ti105": 1.99, "Ti118": 2.06}, "their_changes_from_the_clean_stack": {"Ti91": -0.03, "Ti105": 0.05, "Ti118": 0.02}, "spin_on_the_near_atoms_muB": 0.0, "shift_of_the_oxide's_bands_eV_by_distance_from_that_interface": {"5 Å": -0.01, "8 Å": 0.02, "11 Å": 0.02, "14 Å": 0.02, "17 Å": 0.01}}}, "run_times": ["search of the defect's forms with the learned potential PET-MAD (304 atoms): 341 s on 16 vCPUs (AMD EPYC).", "relaxation with r²SCAN, 6 runs (304 atoms): 142 to 1,622 s each on 16 vCPUs (AMD EPYC, AMD EPYC 9755, Intel Xeon, Intel Xeon 6975P-C).", "single point with r²SCAN, 4 runs (304 atoms): 328 to 1,083 s each on 32 vCPUs (AMD EPYC, AMD EPYC 9755, Intel Xeon).", "relaxations with a learned potential, and not DFT (304 atoms): 18 s on one shared H100.", "single point with HSE06 (304 atoms): 545 s on one H200.", "run in the DFT code that needed a larger machine (304 atoms): 4,193 s on 60 vCPUs (AMD EPYC).", "single point with HSE06 (304 atoms): 943 s on one H100.", "single point with LAK, 2 runs (304 atoms): 719 to 1,949 s each on 32 vCPUs (AMD EPYC, AMD EPYC 9755).", "single point with PBEsol, 2 runs (304 atoms): 434 to 1,515 s each on 32 vCPUs (AMD EPYC, AMD EPYC 9755)."]}